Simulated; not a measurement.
{"formula": "CsK2NbO4", "space_group": "I-42m", "property": "refractive index and optical absorption", "method": {"name": "r²SCAN by independent particles, moved to HSE06's gap, without excitons, local fields, phonons or spin–orbit coupling", "program": "dft", "known_error": "In our tests on 54 crystals with direct gaps over 1.2 eV, it missed the refractive index measured below the gap by 3% on average, while Abbe numbers were about a quarter too high, and absorption near the edge was often only half the measured."}, "notes": ["The onsets share the error of HSE06's gap. In our tests on 35 oxides of early transition metals to which it gave over 4 eV, HSE06's gap was always wider than the measured one, mostly an edge of absorption, by 1.0 eV on average.", "The remaining notes are on the crystal's structure and ground state.", "In a wide-gap oxide of Ti, V, Nb, Ta, Mo or W, the gap in r²SCAN is typically 0 to 15% below the measured edge of absorption, by our tests."], "structure": {"cell": {"a": 6.531, "c": 8.069}, "sites": [["Cs", "2a", 0, 0, 0], ["K", "4d", 0, 0.5, 0.25], ["Nb", "2b", 0, 0, 0.5], ["O", "8i", 0.1657, 0.1657, 0.3696]], "relaxed_in": "r²SCAN", "starting_structure": "a calculated one from the Alexandria database"}, "values": {"refractive_index_at_long_wavelengths": 1.7, "electronic_permittivity": 2.88, "refractive_index_at_589_nm": 1.72, "birefringence_at_long_wavelengths": 0.008, "birefringence_at_589_nm": 0.009, "abbe_number": 41, "onset_of_direct_absorption_at_1_per_μm_eV": 6.03, "onset_above_band_gap_eV": 0.58, "onset_of_direct_absorption_at_10_per_μm_eV": 6.65, "direct_absorption_at_589_nm_per_μm": 0, "efficiency_of_an_ideal_solar_cell_0.5_μm_thick_by_direct_absorption_percent": 0.0}, "ground_state": {"method": "r²SCAN", "program": "dft", "energy_above_hull_meV_per_atom": 2, "magnetic_order": "none"}, "notes_on_the_results": {"notes": ["Every transition is moved up by 0.91 eV, which makes the least direct gap 5.45 eV, as in HSE06. That is also its band gap.", "The transition across r²SCAN's least direct gap, at Γ, is weak: its Kane energy 2|p|²/m is 0.01 eV, as a mean over polarisations (0.02 across c and 0.00 along c). That is summed over the 2 transitions within about 0.03 eV of the lowest. The first transition at that point whose mean Kane energy is 1 eV or more lies 1.67 eV higher.", "Direct absorption that is under 1 per μm, but can still matter in a thick piece, begins at the least direct gap of 5.45 eV.", "The polarisations' onsets lie close together: their spread, from where one reaches 1 per μm to where all do, is 0.03 eV.", "Up to 12 eV, the mean ε₂, smoothed by 0.1 eV, has peaks of 4.9 at 7.4 eV, 3.4 at 8.4 eV and 5.0 at 9.4 eV."]}, "run_times": {"this_property": ["HSE06 single point with band energies (8 atoms, 3×3×3 k-mesh, bands at 5 k-points): 8 s on 16 vCPUs (Intel Xeon).", "r²SCAN single point with independent-particle optics (8 atoms, 5×5×5 k-mesh, 71 bands, k·p interpolation between the k-points): 25 s on 4 vCPUs (AMD EPYC).", "r²SCAN single point with independent-particle optics (8 atoms, 5×5×5 k-mesh, 1 k-point for the optics, 25 empty bands): 9 s on 4 vCPUs (AMD EPYC).", "Together these used 4.4 vCPU-minutes."]}}